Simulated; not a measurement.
{"formula": "Ag5VS4F2", "space_group": "Amm2", "property": "large polarons", "method": {"name": "r²SCAN, by Fröhlich's model and Feynman's solution of it, from the band masses, the Born charges and the vibrations at Γ", "program": "dft", "known_error": "In our tests on six simple semiconductors and halides, the electrons' coupling lay within 20% of the value that follows from measurements in five (listed by Devreese, arXiv:cond-mat/0004497) and was half of it in CuCl (whose measured phonon we took from memory), and holes, edges of d or f bands and compounds of Pb, Bi or Po weren't tested."}, "notes": ["Masses are in electron masses, at the polar phonons' energy from each band edge, and α is the Fröhlich coupling. The model leaves out short-range forces, which can trap a carrier whatever its α.", "Here k is in the reciprocal vectors of the cell that is given.", "The remaining notes are on the crystal's structure and ground state.", "r²SCAN puts Cu's and Ag's filled d levels too high, so such a compound's gap is typically 0.6 to 1.1 eV too narrow, and can close."], "caution": "Some of these results are doubtful; see the notes after them.", "values": {"electron_frohlich_coupling": 1.0, "electron_polaron_binding_meV": 27, "electron_polaron_mass_m_e": 1.0, "hole_frohlich_coupling": null, "hole_polaron_binding_meV": null, "hole_polaron_mass_m_e": null, "mean_longitudinal_polar_phonon_meV": 26}, "structure": {"cell": {"a": 6.913, "b": 11.184, "c": 5.92}, "sites": [["Ag", "2a", 0, 0, 0], ["Ag", "8f", 0.2535, 0.1921, 0.4691], ["V", "2b", 0.5, 0, 0.9067], ["S", "4c", 0.2475, 0, 0.6884], ["S", "4e", 0.5, 0.1558, 0.125], ["F", "4d", 0, 0.186, 0.1928]], "relaxed_in": "r²SCAN", "starting_structure": "a calculated one, made by putting other elements into a structure from the Materials Project or the Crystallography Open Database and relaxing it with the learned potential PET-OMat"}, "ground_state": {"method": "r²SCAN", "program": "dft", "energy_above_hull_meV_per_atom": 197, "magnetic_order": "none"}, "notes_on_the_results": {"notes": ["ε∞ is 9.66 and ε₀ is 16.6, and 1/ε∞ − 1/ε₀, as a mean over directions, is 0.0438. The longitudinal polar modes that screen most lie between 10 and 59 meV. One mean stands for them only roughly.", "Electrons, at the zone-boundary point k = (0.5, 1, 0): the conductivity mass is 0.87, and α uses ⟨√m⟩² = 0.89. Summed over the polar modes, α is 1.00, and with a mean phonon of 26 meV the length √(ħ/2mω) is 12.8 Å. The polaron is bound by 26.6 meV, and its mass is 1.0.", "Holes, at a point near k = (0, 0.89, 0.33): the conductivity mass is 0.91, and α uses ⟨√m⟩² = 1.1. Summed over the polar modes, α is 1.08, and with a mean phonon of 26 meV the length √(ħ/2mω) is 11.4 Å. The polaron is bound by 28.8 meV, and its mass is 1.2. With the band's anisotropy, the coupling is taken to add to the polaron's mass as α = 1.52 would in a round band. By direction and band, the masses run from about 0.45 to 4.8 or more, so one mass stands for them only roughly. None of these numbers for the holes counts as a value, since in r²SCAN another valley at a point near k = (0.5, 0, 0.64), or a flat stretch of the band, lies within 0.05 eV of their edge, and the model leaves that out.", "With so narrow a calculated gap, ε∞ and a light band's mass can be far off, and the polarons' values with them."]}, "run_times": {"this_property": ["r²SCAN DFPT Γ-point phonons, permittivity and Born charges with their ground state (12 atoms, 180 k-points, further k-points of its own for the field's response): 2.4 min on 16 vCPUs (AMD EPYC).", "r²SCAN single point with band energies, 4 runs (12 atoms, 120 k-points): from 15 s (bands at 11 k-points) to 23 s (bands at 56 k-points) on 4 vCPUs, summing to 76 s.", "r²SCAN single point with band energies (12 atoms, 120 k-points, bands at 204 k-points): 19 s on 16 vCPUs (AMD EPYC).", "Together these used 48 vCPU-minutes."]}}